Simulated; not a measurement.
{"formula": "ZrCoPdZn", "space_group": "F-43m", "property": "orbital make-up of the electronic states", "method": {"name": "r²SCAN, with Löwdin's projections of the states", "program": "our DFT code", "known_error": "In our tests on 61 crystals, our DFT code and VASP agreed within 0.05 eV on a centre and 1 point on a share nine times in ten, but another choice of orbitals often changes a share by 10 to 60% of itself, and typically moves a centre by 0.1 eV, or by 0.3 for an early metal's d and 0.7 for a metal's p."}, "notes": ["Our DFT code projects the states on free atoms' orbitals, made orthogonal by Löwdin's method, and our own script averages over energy, so counts and shares are approximate.", "A shell's centre is the mean energy of the middle 80% of its filled states, over all its element's atoms, and its marks are the means around their 10% and 90% points. Its count includes its share of the bonds, so a formally empty shell has one too.", "In our tests against measurement (in arXiv:1505.05245 and arXiv:2007.11150), r²SCAN put the d states of Zn and Cd 1.6 to 3.2 eV too high.", "Energies are from the Fermi level, and states are counted down to −12 eV, or −17 for Zr 4d and Zn 3d. A shell may have gaps between its marks, so its centre is a mean and needn't be a level. Weight in a distant band can pull a mark far out, and the centre too.", "Densities of states are of both spins, and are converged to about 5%, except beside narrow peaks and in dips. Those at the Fermi level are averaged over about 0.1 eV, so beside a steep edge they take in its tail.", "The rest of the states lies in shells that aren't named, such as most elements' outer s, or in no orbital, as between the atoms. Most metals' empty p shells aren't projected on, so their neighbours' counts and shares take in part of that weight.", "The remaining notes are on the crystal's structure and ground state.", "r²SCAN puts the magnetic metals Cr, Fe and Co too low in energy beside many of their compounds, so one that has been made can seem unstable, most of all where that element is among its competing phases.", "r²SCAN can give a metal moments that are too large, or that the real one lacks, and can choose the wrong order."], "structure": {"cell": {"a": 6.252}, "sites": [["Zr", "4a", 0, 0, 0], ["Co", "4c", 0.25, 0.25, 0.25], ["Pd", "4d", 0.75, 0.75, 0.75], ["Zn", "4b", 0.5, 0.5, 0.5]], "relaxed_in": "r²SCAN", "starting_structure": "a calculated one from the Open Quantum Materials Database"}, "values": {"filled_shells": {"Zr 4d": {"electrons_per_atom": 3.3, "centre_eV": -2.49, "lower_mark_eV": -5.4, "upper_mark_eV": -0.5}, "Co 3d": {"electrons_per_atom": 7.8, "centre_eV": -2.07, "lower_mark_eV": -3.6, "upper_mark_eV": -0.9}, "Pd 4d": {"electrons_per_atom": 9.2, "centre_eV": -3.84, "lower_mark_eV": -5.2, "upper_mark_eV": -2.4}, "Zn 3d": {"electrons_per_atom": 10.0, "centre_eV": -7.09, "lower_mark_eV": -7.2, "upper_mark_eV": -6.7}}, "states_at_the_fermi_level_per_eV_per_atom": 0.37, "mean_states_per_eV_per_atom_in_ranges_from_the_fermi_level": {"−1.5 to 0 eV": 0.88, "−0.3 to 0 eV": 0.4, "0 to 0.3 eV": 0.35, "0 to 1.5 eV": 0.49}, "shares_at_the_fermi_level_percent": {"Zr 4d": 44, "Co 3d": 16, "Pd 4d": 10, "Zn 3d": 1, "the rest": 30}, "states_at_the_fermi_level_per_eV_per_atom_of_its_element": {"Zr 4d": 0.65, "Co 3d": 0.24, "Pd 4d": 0.15, "Zn 3d": 0.009}}, "ground_state": {"method": "r²SCAN", "program": "our DFT code", "energy_above_hull_meV_per_atom": 38, "magnetic_order": "antiferromagnetic"}, "notes_on_the_results": {"notes": ["Within 1.5 eV of the Fermi level the density of states, per eV and atom and averaged over about 0.1 eV, is highest (1.73) at −1.40 eV. It stays above half of that from −1.68 to −0.68 eV, which reaches beyond those 1.5 eV. Within 1.5 eV of the Fermi level it is lowest (0.35) at +0.20 eV."]}, "run_times": {"this_property": ["Our DFT code, r²SCAN single point with density of states (8 atoms, 384 k-points, 2,475-point k-mesh for the density of states, spin-polarised): 30 s on 16 vCPUs (AMD EPYC)."]}}